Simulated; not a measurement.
{"formula": "Sr2CrO4", "space_group": "Pna2_1", "property": "electric field gradients and quadrupole couplings", "method": {"name": "r²SCAN+U (U = 1 eV on Cr)", "program": "dft", "known_error": "In our tests on 74 crystals, none a known magnet or with a U, 83 quadrupole couplings lay typically 10% from the measured ones, but small ones can be far off, and in four salts with nearly degenerate d orbitals Fe's Mössbauer splittings were mostly 1.6 to 3 times too large."}, "notes": ["The gradients are for atoms at rest. Vzz is the tensor's principal value of largest size. A coupling is the size of eQVzz/h, for the isotope's tabulated quadrupole moment Q (Stone, IAEA, INDC(NDS)-0833, 2021). A site's number counts its element's sites in the structure's order.", "The gradients are those of the magnetic state, whose order, uneven filling of the orbitals or slight distortion can give a site a gradient or an asymmetry that the structure's symmetry forbids. Where it makes a site's atoms differ, the largest is given. An NQR line leaves out the hyperfine field of that order, which would split it.", "The remaining notes are on the crystal's structure and ground state.", "A crystal with this formula and space group has been made, but this one began from another, predicted structure, and needn't have the same arrangement of atoms.", "In our tests on oxides, the gap in r²SCAN with a U missed measured ones by 0.5 eV on average, and was about as often too wide as too narrow.", "r²SCAN+U can choose the wrong magnetic order, or give one to a crystal that really has none."], "caution": "Some of these results are doubtful; see the notes after them.", "structure": {"cell": {"a": 7.198, "b": 10.023, "c": 5.773}, "sites": [["Sr", "4a", -0.01, 0.1996, 0.0116], ["Sr", "4a", 0.1553, 0.4284, 0.5], ["Cr", "4a", 0.2012, 0.0854, 0.4934], ["O", "4a", 0.0243, 0.9532, 0.8967], ["O", "4a", 0.1595, 0.4405, 0.0399], ["O", "4a", 0.2005, 0.6489, 0.7337], ["O", "4a", 0.2604, 0.7103, 0.2045]], "relaxed_in": "r²SCAN+U (U = 1 eV on Cr)", "starting_structure": "a guess, made by putting other elements into another crystal's structure, and relaxing or resizing it with learned potentials"}, "values": {"sites": {"Sr1": {"Vzz_1e21_V_per_m2": -7.41, "asymmetry": 0.52, "isotope": "87Sr", "quadrupole_coupling_size_MHz": 54.7, "highest_NQR_line_MHz": 8.91}, "Sr2": {"Vzz_1e21_V_per_m2": -6.51, "asymmetry": 0.22, "isotope": "87Sr", "quadrupole_coupling_size_MHz": 48.0, "highest_NQR_line_MHz": 7.97}, "Cr": {"Vzz_1e21_V_per_m2": 2.18, "asymmetry": 0.67, "isotope": "53Cr", "quadrupole_coupling_size_MHz": 7.92, "highest_NQR_line_MHz": 4.25}, "O1": {"Vzz_1e21_V_per_m2": 4.27, "asymmetry": 0.8, "Vzz_axis": "towards a neighbouring Cr", "isotope": "17O", "quadrupole_coupling_size_MHz": 2.64, "highest_NQR_line_MHz": 0.722}, "O2": {"Vzz_1e21_V_per_m2": 3.83, "asymmetry": 0.64, "Vzz_axis": "towards a neighbouring Cr", "isotope": "17O", "quadrupole_coupling_size_MHz": 2.37, "highest_NQR_line_MHz": 0.665}, "O3": {"Vzz_1e21_V_per_m2": 4.21, "asymmetry": 0.08, "Vzz_axis": "towards a neighbouring Cr", "isotope": "17O", "quadrupole_coupling_size_MHz": 2.61, "highest_NQR_line_MHz": 0.781}, "O4": {"Vzz_1e21_V_per_m2": -3.67, "asymmetry": 0.82, "Vzz_axis": "at 87° to its shortest bond (to Cr)", "isotope": "17O", "quadrupole_coupling_size_MHz": 2.27, "highest_NQR_line_MHz": 0.62}}}, "ground_state": {"method": "r²SCAN+U", "program": "dft", "energy_above_hull_meV_per_atom": 15, "magnetic_order": "ferromagnetic", "kind_of_order_is_decided_in_this_method": false}, "notes_on_the_results": {"notes": ["By Löwdin's projections, O1's p orbital along the axis of Vzz holds 1.55 electrons, and the two across it 1.69 each on average; O2's p orbital along the axis of Vzz holds 1.56 electrons, and the two across it 1.69 each on average; O3's p orbital along the axis of Vzz holds 1.55 electrons, and the two across it 1.70 each on average. These counts move charge from anions to cations, so they compare only between sites with like neighbours, and to about 0.03 electron. In our tests an imbalance of under 0.2 electron followed the gradient poorly.", "Where the asymmetry is near 1, Vzz's sign and axis say little.", "The remaining notes are on the crystal's structure and ground state.", "The crystal's relaxation moved far from the starting structure.", "The crystal lies 15 meV per atom above another structure of this formula, a measured one (COD 1539958) in space group Pna2_1 too but with its atoms arranged differently.", "The magnetic order is undecided, since the lowest states are too close to rank with confidence.", "The gap depends on the order: in r²SCAN+U and on the same k-points, another state, with opposed spins and no net moment, has a gap that is 0.09 eV wider.", "The electrons with a U may settle in several states, and this is the lowest that a search found in this cell."]}, "run_times": {"this_property": ["r²SCAN+U single point with electric field gradients (28 atoms, 96 k-points, spin-polarised): 46 s on 16 vCPUs (AMD EPYC).", "r²SCAN+U single point (28 atoms, 96 k-points, spin-polarised): 2.3 min on 16 vCPUs (Intel Xeon).", "Together these used 49 vCPU-minutes."]}}